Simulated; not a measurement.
{"material": "monolayer ZrS₃ on Pd(110)", "family": "contacts to monolayer semiconductors", "design": {"channel": "ZrS3", "contact": "Pd", "face": "(110)"}, "system": "monolayer ZrS₃ on Pd(110)", "channel": "ZrS₃", "contact": "Pd", "contact_structure": "fcc", "contact_face": "(110)", "method": "One unstrained sheet on a slab of the contact, relaxed in r²SCAN+rVV10 by our DFT code, with 0.1 eV of Gaussian smearing, from a structure that the learned potential PET-MAD had chosen and relaxed. The Fermi level and the electrostatic potential are from r²SCAN+rVV10 single points in our DFT code. The work of separation is from r²SCAN+rVV10 single points on the whole and its two parts, in our DFT code. The free sheet's HSE06 band edges, from our DFT code, with corrections for spin–orbit coupling and the k-mesh from r²SCAN+rVV10 in VASP 6.6.1 (our patched build), are placed by the electrostatic potential at the sheet's innermost atoms. The values are the cells' weighted mean. The sheet can shift the work function even of this contact's underside, so that is taken from a single point on each bare slab, with the contact's atoms left in place, in r²SCAN+rVV10 in our DFT code. The change in the vacuum level is counted from that bare underside too, so it includes any change that the sheet makes by moving the contact's top atoms.", "check_against_measurements": {"summary": "Against published spectra of 18 monolayers on clean conductors (such as those of Bruix et al.), hole barriers were 0.20 eV off (root mean square, and 0.64 at worst), and the change from one channel to another 0.13 eV off, while three monolayer transistors' electron barriers (Xing et al. and Liu et al.) were 0.16 to 0.63 eV under the calculated ones. The change from one contact to another is much less sure: in those spectra it was 0.23 eV off, no better than predicting no change (0.20), and in devices, mostly of thicker flakes that were calculated as one sheet, it was 0.34 eV off against 0.42, a gain that rests on one laboratory's series, with only 5 of 14 large calculated changes measured at half their size or more. One more measured contact gave no result, as its relaxation didn't settle. A later comparison, with one spectrum each of MoSSe, WSSe, PtTe₂, phosphorene, arsenene and PbI₂ (such as that of Sakano et al.), was worse: their hole barriers were 0.38 eV off (0.73 for phosphorene), and a change of channel 0.41 eV, against 0.73 for predicting none. Beyond those, only the dichalcogenides of Mo and W, PtSe₂, InSe and GaSe were compared. The other properties, the metallic compounds and most of the other contacts weren't.", "properties": {"electron barrier": {"bar": "missed, with an error of 0.23 eV in a change of contact in spectra, against 0.20 for predicting no change, though it met the bar in devices and, over all the spectra, for a change of channel", "least_change_taken_as_resolved": "0.45 eV"}, "hole barrier": {"bar": "missed, with an error of 0.23 eV in a change of contact in spectra, against 0.20 for predicting no change, though it met the bar in devices and, over all the spectra, for a change of channel", "least_change_taken_as_resolved": "0.45 eV"}}, "failed": {"a barrier's change between two contacts, against spectra": "an error in a change of 0.23 eV, against a bar of 0.40 and 0.20 for predicting no change, though it beat that against devices"}}, "limits": "This is an ideal, clean and static contact to an undoped sheet, unlike a metal that is evaporated straight onto one. The free sheet's edges are moved rigidly, which leaves out the contact's screening of the gap and the mixing of their states. Barriers read from transistors can be far lower. Only pure Fe, Co and Ni have spin, and no charge density wave is looked for, though a contact's free top layer can relax into one. A thin slab's work function and the change in its vacuum level swing with its thickness, and the sheet can settle differently on each slab. Here the two slabs' changes are 0.04 eV apart (0.9% of the work function).", "caution": "Some of these results are doubtful; see the notes after them.", "definitions": "The electron barrier is the sheet's conduction edge less the Fermi level, and the hole barrier the Fermi level less its valence edge. The spacing is between the two facing planes of atoms. The work of separation parts the two without letting either relax.", "free_sheet": {"structure": "ZrSe₃ type", "lattice_A": [3.635, 5.155], "ionisation_energy_eV": 6.634, "electron_affinity_eV": 4.61}, "values": {"electron_barrier_eV": 0.492, "hole_barrier_eV": 1.532, "work_function_of_slab_underside_eV": 4.957, "vacuum_level_change_on_adding_sheet_eV": 0.165, "rigid_work_of_separation_J_per_m2": 2.264, "spacing_between_outer_planes_A": 1.862}, "cells": [{"contact_thickness": "6 planes", "contact_strains": [-0.0211, -0.0239], "area_A2": 112.42, "weight": 0.5, "values": {"electron_barrier_eV": 0.528, "hole_barrier_eV": 1.495, "work_function_of_slab_underside_eV": 4.976, "vacuum_level_change_on_adding_sheet_eV": 0.187, "rigid_work_of_separation_J_per_m2": 2.297, "spacing_between_outer_planes_A": 1.882}, "largest_force_eV_per_A": 0.038, "structure_from_learned_potential": {"cell_A": [[7.269, 5.155, 0.0], [-7.269, 10.31, 0.0], [0.0, 0.0, 28.945]], "symbols": ["Zr", "Zr", "S", "S", "S", "S", "S", "S", "Zr", "Zr", "S", "S", "S", "S", "S", "S", "Zr", "Zr", "S", "S", "S", "S", "S", "S", "Zr", "Zr", "S", "S", "S", "S", "S", "S", "Zr", "Zr", "S", "S", "S", "S", "S", "S", "Zr", "Zr", "S", "S", "S", "S", "S", "S", "Pd", "Pd", "Pd", "Pd", "Pd", "Pd", "Pd", "Pd", "Pd", "Pd", "Pd", "Pd", "Pd", "Pd", "Pd", "Pd", "Pd", "Pd", "Pd", "Pd", "Pd", "Pd", "Pd", "Pd", "Pd", "Pd", "Pd", "Pd", "Pd", "Pd", "Pd", "Pd", "Pd", "Pd", "Pd", "Pd", "Pd", "Pd", "Pd", "Pd", "Pd", "Pd", "Pd", "Pd", "Pd", "Pd", "Pd", "Pd", "Pd", "Pd", "Pd", "Pd", "Pd", "Pd", "Pd", "Pd", "Pd", "Pd", "Pd", "Pd", "Pd", "Pd", "Pd", "Pd", "Pd", "Pd"], "positions_A": [[-3.878, 20.048, 20.322], [-2.084, 22.633, 17.339], [-3.832, 21.153, 16.08], [-2.087, 21.114, 21.909], [-3.892, 24.005, 15.989], [-2.03, 24.146, 21.828], [-3.866, 22.613, 19.268], [-2.078, 25.228, 18.386], [-3.855, 25.18, 20.286], [-1.975, 27.798, 17.457], [-3.91, 26.877, 15.953], [-2.03, 26.213, 21.844], [-4.012, 28.984, 15.999], [-2.02, 29.283, 21.923], [-3.772, 27.789, 19.409], [-2.026, 30.328, 18.504], [-0.194, 14.854, 20.352], [1.596, 17.51, 17.704], [-0.194, 16.424, 16.166], [1.628, 15.873, 21.912], [-0.296, 18.512, 16.143], [1.586, 19.023, 21.945], [-0.207, 17.464, 19.548], [1.57, 20.06, 18.513], [-0.249, 20.066, 20.387], [1.531, 22.591, 17.469], [-0.279, 21.364, 15.901], [1.585, 21.091, 21.943], [-0.174, 24.025, 15.939], [1.55, 24.178, 21.867], [-0.288, 22.629, 19.299], [1.616, 25.147, 18.412], [-0.234, 25.19, 20.245], [1.647, 27.718, 17.317], [-0.286, 26.249, 15.979], [1.549, 26.244, 21.838], [-0.165, 28.936, 15.818], [1.63, 29.269, 21.879], [-0.158, 27.752, 19.272], [1.587, 30.373, 18.449], [3.412, 20.036, 20.384], [5.222, 22.591, 17.744], [3.555, 21.472, 16.071], [5.25, 21.04, 21.929], [3.493, 23.613, 16.062], [5.187, 24.198, 21.943], [3.319, 22.6, 19.446], [5.236, 25.172, 18.504], [-3.952, 7.051, 14.27], [-4.641, 10.596, 14.004], [-0.029, -0.154, 14.188], [-0.661, 3.845, 14.051], [-1.271, 7.357, 14.258], [-2.008, 11.211, 14.272], [1.989, 4.178, 14.13], [1.346, 8.001, 14.164], [0.634, 11.9, 14.218], [4.562, 4.741, 14.193], [3.964, 8.518, 13.906], [2.262, 10.19, 12.729], [-5.619, 8.614, 12.621], [-1.051, 13.37, 12.65], [5.639, 6.759, 12.704], [-2.318, 5.47, 12.641], [-2.913, 9.049, 12.705], [0.98, 2.061, 12.718], [0.369, 5.861, 12.633], [-0.335, 9.633, 12.707], [3.626, 2.533, 12.689], [2.972, 6.335, 12.662], [1.322, 7.966, 11.259], [0.661, 11.716, 11.259], [-1.982, 11.247, 11.259], [4.626, 4.686, 11.259], [3.965, 8.435, 11.259], [-3.965, 7.029, 11.259], [0.0, 0.0, 11.259], [-0.661, 3.749, 11.259], [-1.322, 7.498, 11.259], [-4.626, 10.778, 11.259], [1.982, 4.218, 11.259], [0.33, 5.858, 9.809], [-0.33, 9.607, 9.809], [-2.974, 9.138, 9.809], [3.635, 2.577, 9.809], [2.974, 6.326, 9.809], [2.313, 10.075, 9.809], [-0.991, 13.356, 9.809], [5.617, 6.795, 9.809], [-2.313, 5.389, 9.809], [-5.617, 8.669, 9.809], [0.991, 2.109, 9.809], [-0.661, 3.749, 8.351], [-1.322, 7.498, 8.351], [-3.965, 7.029, 8.351], [-4.626, 10.778, 8.351], [1.982, 4.218, 8.351], [1.322, 7.966, 8.351], [-1.982, 11.247, 8.351], [4.626, 4.686, 8.351], [3.965, 8.435, 8.351], [0.661, 11.716, 8.351], [0.0, 0.0, 8.351], [5.617, 6.795, 7.0], [-2.313, 5.389, 7.0], [2.313, 10.075, 7.0], [-5.617, 8.669, 7.0], [0.991, 2.109, 7.0], [0.33, 5.858, 7.0], [-2.974, 9.138, 7.0], [-3.635, 12.887, 7.0], [2.974, 6.326, 7.0], [-0.33, 9.607, 7.0], [-0.991, 13.356, 7.0]]}, "structure_after_dft": {"cell_A": [[7.269, 5.155, 0.0], [-7.269, 10.31, 0.0], [0.0, 0.0, 28.945]], "symbols": ["Zr", "Zr", "S", "S", "S", "S", "S", "S", "Zr", "Zr", "S", "S", "S", "S", "S", "S", "Zr", "Zr", "S", "S", "S", "S", "S", "S", "Zr", "Zr", "S", "S", "S", "S", "S", "S", "Zr", "Zr", "S", "S", "S", "S", "S", "S", "Zr", "Zr", "S", "S", "S", "S", "S", "S", "Pd", "Pd", "Pd", "Pd", "Pd", "Pd", "Pd", "Pd", "Pd", "Pd", "Pd", "Pd", "Pd", "Pd", "Pd", "Pd", "Pd", "Pd", "Pd", "Pd", "Pd", "Pd", "Pd", "Pd", "Pd", "Pd", "Pd", "Pd", "Pd", "Pd", "Pd", "Pd", "Pd", "Pd", "Pd", "Pd", "Pd", "Pd", "Pd", "Pd", "Pd", "Pd", "Pd", "Pd", "Pd", "Pd", "Pd", "Pd", "Pd", "Pd", "Pd", "Pd", "Pd", "Pd", "Pd", "Pd", "Pd", "Pd", "Pd", "Pd", "Pd", "Pd", "Pd", "Pd", "Pd", "Pd"], "positions_A": [[-3.868, 20.088, 20.299], [-2.061, 22.651, 17.377], [-3.826, 21.188, 16.098], [-2.061, 21.133, 21.882], [-3.863, 23.993, 16.024], [-2.033, 24.179, 21.799], [-3.867, 22.642, 19.308], [-2.055, 25.243, 18.367], [-3.853, 25.21, 20.245], [-1.952, 27.815, 17.363], [-3.946, 26.82, 15.959], [-2.042, 26.251, 21.817], [-3.957, 28.978, 15.946], [-2.022, 29.325, 21.853], [-3.763, 27.811, 19.359], [-2.022, 30.364, 18.419], [-0.2, 14.887, 20.275], [1.624, 17.547, 17.655], [-0.195, 16.494, 16.13], [1.615, 15.925, 21.842], [-0.272, 18.583, 16.097], [1.607, 19.039, 21.868], [-0.206, 17.501, 19.471], [1.582, 20.1, 18.454], [-0.227, 20.101, 20.332], [1.526, 22.648, 17.415], [-0.254, 21.401, 15.955], [1.621, 21.112, 21.887], [-0.2, 24.027, 15.974], [1.566, 24.209, 21.843], [-0.249, 22.662, 19.323], [1.607, 25.198, 18.404], [-0.232, 25.227, 20.235], [1.642, 27.752, 17.34], [-0.254, 26.313, 16.012], [1.558, 26.282, 21.82], [-0.134, 28.963, 15.792], [1.621, 29.317, 21.828], [-0.191, 27.794, 19.272], [1.596, 30.391, 18.402], [3.425, 20.068, 20.295], [5.196, 22.653, 17.678], [3.537, 21.552, 16.029], [5.257, 21.087, 21.849], [3.488, 23.785, 16.06], [5.213, 24.214, 21.887], [3.336, 22.649, 19.41], [5.241, 25.227, 18.478], [-3.93, 7.06, 14.23], [-4.618, 10.706, 13.924], [-0.02, -0.104, 14.162], [-0.67, 3.77, 13.966], [-1.268, 7.364, 14.244], [-1.984, 11.226, 14.262], [1.976, 4.131, 14.126], [1.362, 7.991, 14.185], [0.662, 11.888, 14.174], [4.548, 4.749, 14.223], [3.96, 8.484, 13.868], [2.27, 10.173, 12.719], [-5.616, 8.629, 12.642], [-1.033, 13.374, 12.668], [5.62, 6.734, 12.684], [-2.31, 5.467, 12.66], [-2.914, 9.066, 12.712], [0.976, 2.07, 12.67], [0.364, 5.865, 12.665], [-0.328, 9.619, 12.708], [3.648, 2.566, 12.671], [2.954, 6.315, 12.672], [1.322, 7.966, 11.264], [0.661, 11.716, 11.264], [-1.982, 11.247, 11.264], [4.626, 4.686, 11.264], [3.965, 8.435, 11.264], [-3.965, 7.029, 11.264], [0.0, 0.0, 11.264], [-0.661, 3.749, 11.264], [-1.322, 7.498, 11.264], [-4.626, 10.778, 11.264], [1.982, 4.218, 11.264], [0.33, 5.858, 9.846], [-0.33, 9.607, 9.846], [-2.974, 9.138, 9.846], [3.635, 2.577, 9.846], [2.974, 6.326, 9.846], [2.313, 10.075, 9.846], [-0.991, 13.356, 9.846], [5.617, 6.795, 9.846], [-2.313, 5.389, 9.846], [-5.617, 8.669, 9.846], [0.991, 2.109, 9.846], [-0.661, 3.749, 8.399], [-1.322, 7.498, 8.399], [-3.965, 7.029, 8.399], [-4.626, 10.778, 8.399], [1.982, 4.218, 8.399], [1.322, 7.966, 8.399], [-1.982, 11.247, 8.399], [4.626, 4.686, 8.399], [3.965, 8.435, 8.399], [0.661, 11.716, 8.399], [0.0, 0.0, 8.399], [5.617, 6.795, 7.076], [-2.313, 5.389, 7.076], [2.313, 10.075, 7.076], [-5.617, 8.669, 7.076], [0.991, 2.109, 7.076], [0.33, 5.858, 7.076], [-2.974, 9.138, 7.076], [-3.635, 12.887, 7.076], [2.974, 6.326, 7.076], [-0.33, 9.607, 7.076], [-0.991, 13.356, 7.076]]}}, {"contact_thickness": "7 planes", "contact_strains": [-0.0211, -0.0239], "area_A2": 112.42, "weight": 0.5, "values": {"electron_barrier_eV": 0.455, "hole_barrier_eV": 1.569, "work_function_of_slab_underside_eV": 4.938, "vacuum_level_change_on_adding_sheet_eV": 0.144, "rigid_work_of_separation_J_per_m2": 2.231, "spacing_between_outer_planes_A": 1.842}, "largest_force_eV_per_A": 0.009, "structure_from_learned_potential": {"cell_A": [[7.269, 5.155, 0.0], [-7.269, 10.31, 0.0], [0.0, 0.0, 30.313]], "symbols": ["Zr", "Zr", "S", "S", "S", "S", "S", "S", "Zr", "Zr", "S", "S", "S", "S", "S", "S", "Zr", "Zr", "S", "S", "S", "S", "S", "S", "Zr", "Zr", "S", "S", "S", "S", "S", "S", "Zr", "Zr", "S", "S", "S", "S", "S", "S", "Zr", "Zr", "S", "S", "S", "S", "S", "S", "Pd", "Pd", "Pd", "Pd", "Pd", "Pd", "Pd", "Pd", "Pd", "Pd", "Pd", "Pd", "Pd", "Pd", "Pd", "Pd", "Pd", "Pd", "Pd", "Pd", "Pd", "Pd", "Pd", "Pd", "Pd", "Pd", "Pd", "Pd", "Pd", "Pd", "Pd", "Pd", "Pd", "Pd", "Pd", "Pd", "Pd", "Pd", "Pd", "Pd", "Pd", "Pd", "Pd", "Pd", "Pd", "Pd", "Pd", "Pd", "Pd", "Pd", "Pd", "Pd", "Pd", "Pd", "Pd", "Pd", "Pd", "Pd", "Pd", "Pd", "Pd", "Pd", "Pd", "Pd", "Pd", "Pd", "Pd", "Pd", "Pd", "Pd", "Pd", "Pd", "Pd", "Pd", "Pd", "Pd", "Pd"], "positions_A": [[-4.103, 15.722, 21.729], [-2.335, 18.339, 18.821], [-4.087, 17.062, 17.283], [-2.284, 16.75, 23.275], [-4.135, 19.711, 17.507], [-2.312, 19.818, 23.313], [-4.13, 18.288, 20.727], [-2.316, 20.853, 19.938], [-4.145, 20.839, 21.755], [-2.294, 23.364, 18.825], [-4.115, 21.855, 17.623], [-2.317, 21.885, 23.311], [-4.2, 24.427, 17.229], [-2.349, 24.957, 23.282], [-4.094, 23.415, 20.762], [-2.316, 25.996, 19.823], [-0.526, 10.517, 21.734], [1.368, 13.034, 18.943], [-0.549, 12.08, 17.321], [1.293, 11.556, 23.302], [-0.464, 14.191, 17.478], [1.319, 14.666, 23.266], [-0.47, 13.105, 20.811], [1.322, 15.697, 19.805], [-0.487, 15.703, 21.689], [1.272, 18.36, 18.936], [-0.432, 17.274, 17.222], [1.316, 16.734, 23.261], [-0.513, 19.846, 17.619], [1.346, 19.838, 23.301], [-0.533, 18.289, 20.756], [1.372, 20.883, 19.872], [-0.483, 20.865, 21.752], [1.321, 23.428, 18.819], [-0.495, 21.994, 17.51], [1.344, 21.908, 23.297], [-0.545, 24.641, 17.289], [1.296, 24.95, 23.304], [-0.496, 23.416, 20.729], [1.267, 25.977, 19.877], [3.126, 15.694, 21.692], [4.954, 18.274, 19.021], [3.104, 17.2, 17.473], [4.925, 16.717, 23.283], [3.19, 19.313, 17.324], [4.982, 19.834, 23.283], [3.11, 18.29, 20.808], [4.957, 20.863, 19.819], [-3.994, 7.233, 15.556], [-4.576, 10.716, 15.645], [-0.052, 0.055, 15.647], [-0.636, 3.549, 15.547], [-1.332, 7.587, 15.66], [-1.913, 11.162, 15.557], [1.938, 4.237, 15.43], [1.322, 7.962, 15.694], [0.703, 11.69, 15.431], [4.553, 4.765, 15.563], [3.975, 8.345, 15.656], [2.362, 10.081, 14.13], [-5.647, 8.757, 14.096], [-1.008, 13.391, 14.124], [5.583, 6.779, 14.061], [-2.314, 5.392, 14.24], [-2.94, 9.15, 14.06], [1.02, 2.018, 14.095], [0.28, 5.852, 14.128], [-0.277, 9.565, 14.07], [3.65, 2.541, 14.122], [2.922, 6.364, 14.07], [1.322, 7.966, 12.681], [0.661, 11.716, 12.681], [-1.982, 11.247, 12.681], [4.626, 4.686, 12.681], [3.965, 8.435, 12.681], [-3.965, 7.029, 12.681], [0.0, 0.0, 12.681], [-0.661, 3.749, 12.681], [-1.322, 7.498, 12.681], [-4.626, 10.778, 12.681], [1.982, 4.218, 12.681], [0.33, 5.858, 11.251], [-0.33, 9.607, 11.251], [-2.974, 9.138, 11.251], [3.635, 2.577, 11.251], [2.974, 6.326, 11.251], [2.313, 10.075, 11.251], [-0.991, 13.356, 11.251], [5.617, 6.795, 11.251], [-2.313, 5.389, 11.251], [-5.617, 8.669, 11.251], [0.991, 2.109, 11.251], [-0.661, 3.749, 9.811], [-1.322, 7.498, 9.811], [-3.965, 7.029, 9.811], [-4.626, 10.778, 9.811], [1.982, 4.218, 9.811], [1.322, 7.966, 9.811], [-1.982, 11.247, 9.811], [4.626, 4.686, 9.811], [3.965, 8.435, 9.811], [0.661, 11.716, 9.811], [0.0, 0.0, 9.811], [5.617, 6.795, 8.353], [-2.313, 5.389, 8.353], [2.313, 10.075, 8.353], [-5.617, 8.669, 8.353], [0.991, 2.109, 8.353], [0.33, 5.858, 8.353], [-2.974, 9.138, 8.353], [-3.635, 12.887, 8.353], [2.974, 6.326, 8.353], [-0.33, 9.607, 8.353], [-0.991, 13.356, 8.353], [4.626, 4.686, 7.0], [3.965, 8.435, 7.0], [1.322, 7.966, 7.0], [0.661, 11.716, 7.0], [0.0, 0.0, 7.0], [-0.661, 3.749, 7.0], [-3.965, 7.029, 7.0], [-4.626, 10.778, 7.0], [1.982, 4.218, 7.0], [-1.322, 7.498, 7.0], [-1.982, 11.247, 7.0]]}, "structure_after_dft": {"cell_A": [[7.269, 5.155, 0.0], [-7.269, 10.31, 0.0], [0.0, 0.0, 30.313]], "symbols": ["Zr", "Zr", "S", "S", "S", "S", "S", "S", "Zr", "Zr", "S", "S", "S", "S", "S", "S", "Zr", "Zr", "S", "S", "S", "S", "S", "S", "Zr", "Zr", "S", "S", "S", "S", "S", "S", "Zr", "Zr", "S", "S", "S", "S", "S", "S", "Zr", "Zr", "S", "S", "S", "S", "S", "S", "Pd", "Pd", "Pd", "Pd", "Pd", "Pd", "Pd", "Pd", "Pd", "Pd", "Pd", "Pd", "Pd", "Pd", "Pd", "Pd", "Pd", "Pd", "Pd", "Pd", "Pd", "Pd", "Pd", "Pd", "Pd", "Pd", "Pd", "Pd", "Pd", "Pd", "Pd", "Pd", "Pd", "Pd", "Pd", "Pd", "Pd", "Pd", "Pd", "Pd", "Pd", "Pd", "Pd", "Pd", "Pd", "Pd", "Pd", "Pd", "Pd", "Pd", "Pd", "Pd", "Pd", "Pd", "Pd", "Pd", "Pd", "Pd", "Pd", "Pd", "Pd", "Pd", "Pd", "Pd", "Pd", "Pd", "Pd", "Pd", "Pd", "Pd", "Pd", "Pd", "Pd", "Pd", "Pd", "Pd", "Pd"], "positions_A": [[-4.107, 15.719, 21.699], [-2.365, 18.332, 18.816], [-4.142, 17.084, 17.33], [-2.275, 16.74, 23.238], [-4.161, 19.688, 17.502], [-2.316, 19.818, 23.295], [-4.124, 18.291, 20.763], [-2.316, 20.855, 19.917], [-4.146, 20.851, 21.736], [-2.267, 23.378, 18.816], [-4.106, 21.895, 17.636], [-2.316, 21.892, 23.295], [-4.169, 24.437, 17.189], [-2.357, 24.971, 23.238], [-4.108, 23.427, 20.753], [-2.309, 25.992, 19.784], [-0.525, 10.527, 21.699], [1.381, 13.043, 18.892], [-0.566, 12.038, 17.318], [1.286, 11.573, 23.279], [-0.463, 14.167, 17.459], [1.321, 14.665, 23.204], [-0.471, 13.107, 20.776], [1.319, 15.7, 19.746], [-0.488, 15.702, 21.633], [1.257, 18.358, 18.892], [-0.462, 17.272, 17.189], [1.316, 16.736, 23.203], [-0.526, 19.814, 17.635], [1.351, 19.828, 23.279], [-0.524, 18.284, 20.752], [1.35, 20.882, 19.862], [-0.486, 20.859, 21.736], [1.319, 23.433, 18.844], [-0.472, 22.022, 17.504], [1.349, 21.902, 23.277], [-0.492, 24.626, 17.331], [1.288, 24.964, 23.277], [-0.508, 23.419, 20.763], [1.288, 25.984, 19.862], [3.126, 15.7, 21.633], [4.954, 18.278, 18.983], [3.101, 17.234, 17.459], [4.914, 16.734, 23.232], [3.204, 19.363, 17.318], [4.992, 19.822, 23.232], [3.108, 18.294, 20.776], [4.946, 20.873, 19.783], [-3.984, 7.213, 15.526], [-4.577, 10.737, 15.636], [-0.049, 0.042, 15.636], [-0.642, 3.567, 15.526], [-1.343, 7.576, 15.621], [-1.921, 11.218, 15.536], [1.922, 4.221, 15.44], [1.323, 7.965, 15.685], [0.722, 11.712, 15.442], [4.564, 4.714, 15.536], [3.987, 8.359, 15.622], [2.348, 10.076, 14.119], [-5.627, 8.754, 14.086], [-0.994, 13.382, 14.088], [5.578, 6.773, 14.059], [-2.313, 5.39, 14.182], [-2.935, 9.161, 14.059], [1.001, 2.025, 14.085], [0.295, 5.858, 14.119], [-0.281, 9.585, 14.065], [3.637, 2.55, 14.088], [2.926, 6.348, 14.065], [1.322, 7.966, 12.681], [0.661, 11.716, 12.681], [-1.982, 11.247, 12.681], [4.626, 4.686, 12.681], [3.965, 8.435, 12.681], [-3.965, 7.029, 12.681], [0.0, 0.0, 12.681], [-0.661, 3.749, 12.681], [-1.322, 7.498, 12.681], [-4.626, 10.778, 12.681], [1.982, 4.218, 12.681], [0.33, 5.858, 11.256], [-0.33, 9.607, 11.256], [-2.974, 9.138, 11.256], [3.635, 2.577, 11.256], [2.974, 6.326, 11.256], [2.313, 10.075, 11.256], [-0.991, 13.356, 11.256], [5.617, 6.795, 11.256], [-2.313, 5.389, 11.256], [-5.617, 8.669, 11.256], [0.991, 2.109, 11.256], [-0.661, 3.749, 9.836], [-1.322, 7.498, 9.836], [-3.965, 7.029, 9.836], [-4.626, 10.778, 9.836], [1.982, 4.218, 9.836], [1.322, 7.966, 9.836], [-1.982, 11.247, 9.836], [4.626, 4.686, 9.836], [3.965, 8.435, 9.836], [0.661, 11.716, 9.836], [0.0, 0.0, 9.836], [5.617, 6.795, 8.394], [-2.313, 5.389, 8.394], [2.313, 10.075, 8.394], [-5.617, 8.669, 8.394], [0.991, 2.109, 8.394], [0.33, 5.858, 8.394], [-2.974, 9.138, 8.394], [-3.635, 12.887, 8.394], [2.974, 6.326, 8.394], [-0.33, 9.607, 8.394], [-0.991, 13.356, 8.394], [4.626, 4.686, 7.055], [3.965, 8.435, 7.055], [1.322, 7.966, 7.055], [0.661, 11.716, 7.055], [0.0, 0.0, 7.055], [-0.661, 3.749, 7.055], [-3.965, 7.029, 7.055], [-4.626, 10.778, 7.055], [1.982, 4.218, 7.055], [-1.322, 7.498, 7.055], [-1.982, 11.247, 7.055]]}}], "notes_on_the_results": {"notes": ["a bond in the sheet has changed by over 10%, so the barriers only say where the free sheet's edges would lie"]}, "run_times": ["starting structure from the learned potential PET-MAD, 2 runs (114 to 125 atoms): 113 to 165 s each on 16 vCPUs (AMD EPYC).", "r²SCAN+rVV10 relaxation in our DFT code, 2 runs (114 to 125 atoms): 924 to 1,816 s each on 60 vCPUs (AMD EPYC, Intel Xeon).", "r²SCAN+rVV10 single point in our DFT code, 2 runs (114 to 125 atoms): 206 to 481 s each on 60 vCPUs (AMD EPYC).", "r²SCAN+rVV10 single points on the whole and its two parts in our DFT code, 2 runs (114 to 125 atoms): 225 to 280 s each on 60 vCPUs (AMD EPYC, Intel Xeon).", "single point in r²SCAN+rVV10, in our DFT code, 2 runs (66 to 77 atoms): 106 to 107 s each on 16 vCPUs (AMD EPYC)."]}